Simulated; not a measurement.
{"formula": "Ba2Mg2B2TeO10", "space_group": "Cmce", "property": "band gap under pressure", "method": {"name": "r²SCAN, from cells of slightly less and more volume with the shape and atoms relaxed, at 0 K", "program": "dft", "known_error": "In our tests of r²SCAN on nine mostly stiff crystals without moments, the gap's dE/d ln V was on average 1.0 eV from the measured one and its dE/dP 7 meV per GPa, though a soft crystal's error per GPa can be many times that."}, "notes": ["The slopes leave out spin–orbit coupling, which can change them.", "The remaining notes are on the crystal's structure and ground state.", "The gap in r²SCAN is typically 20 to 30% too narrow, by our tests."], "values": {"gap_slope_with_pressure_meV_per_GPa": 41.0, "gap_slope_with_log_volume_eV": -4.44, "least_direct_gap_slope_with_log_volume_eV": -4.5, "hydrostatic_bulk_modulus_GPa": 108}, "structure": {"cell": {"a": 6.184, "b": 10.406, "c": 12.959}, "sites": [["Ba", "8f", 0, 0.1628, 0.435], ["Mg", "8e", 0.25, 0.4138, 0.25], ["B", "8f", 0, 0.1611, 0.1976], ["Te", "4a", 0, 0, 0], ["O", "8f", 0, 0.0495, 0.2525], ["O", "8f", 0, 0.1582, 0.0891], ["O", "8f", 0, 0.2209, 0.7427], ["O", "16g", 0.2203, 0.079, 0.9185]], "relaxed_in": "r²SCAN", "starting_structure": "a calculated one from the Open Quantum Materials Database"}, "ground_state": {"method": "r²SCAN", "program": "dft", "energy_above_hull_meV_per_atom": 0, "band_gap_eV": 4.0, "band_gap_with_spin_orbit_eV": 4.01, "magnetic_order": "none"}, "notes_on_the_results": {"notes": ["With 2% less and more volume (steps of 0.02 in ln V), and the shape and atoms relaxed, the pressure changes by +2.26 and −2.06 GPa, which is a bulk modulus of 108 GPa. Each 1% of volume changes a by 0.51%, b by 0.26% and c by 0.23%.", "The r²SCAN gap changes by +88 meV when squeezed and by −90 meV when stretched, so dE/d ln V is −4.44 eV and dE/dP is 41.0 meV per GPa.", "The least direct gap changes by +89 meV when squeezed and by −91 meV when stretched, so its dE/d ln V is −4.50 eV and its dE/dP is 41.6 meV per GPa."]}, "run_times": {"this_property": ["r²SCAN relaxation in a fixed cell, 6 runs (34 atoms, 108 k-points): from 17 s (1 step) to 37 s (6 steps) on 16 vCPUs (AMD EPYC), summing to 2.8 min.", "r²SCAN single point with band energies, 3 runs (34 atoms, 24 k-points): from 10 s (bands at 23 k-points) to 17 s (bands at 52 k-points) on 16 vCPUs (AMD EPYC), summing to 44 s.", "Together these used 56 vCPU-minutes."]}}